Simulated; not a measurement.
{"step": "CHCHCHO* + O* → CCHCHO* + OH*", "face": "Cu(111)", "about": "Part of a network of reactions for the thermal atomic layer deposition of Cu on itself. The slab was cut from the crystal at rev-vdW-DF2's lattice (a = 3.608 Å), and is 6.2 Å thick, with its lowest 50% of atoms held. In rev-vdW-DF2's tests of this slab with Cl, CO and an adatom, a finer k-mesh than the energies' moved an energy of adsorption by up to 0.02 eV (1.4%), a wider cell (where the site was the same) by 0.03 eV (2.2%), and more held layers by 0.04 eV (3.0%), where the percentages are of those energies' mean size.", "method": "Plane-wave PAW DFT in our DFT code. rev-vdW-DF2 made the structures and vibrations, from starts that learned potentials proposed, and r²SCAN+rVV10, optB88-vdW and RPBE are single points on those structures. optB88-vdW is close kin to rev-vdW-DF2, so their agreement shows little, and RPBE has no dispersion, so it binds large fragments too weakly. A star marks what is adsorbed. Each fragment is alone in its cell on a clean face, where a film that grows is crowded and rough. Energies are electronic, with no zero-point energy unless they say so. The slab is Cu64, with its lowest 32 atoms held, in a cell of 0.90 nm² by 22.5 Å, with a dipole correction. Its k-mesh is 2×2 shifted for structures and 4×4 shifted for energies, which are extrapolated from a Gaussian smearing of 0.2 eV. Each energy had a search for lower electronic states. rev-vdW-DF2's also tested for a magnet, and the other methods have spin only where it found one. Wavenumbers are with the slab held still, so by the reduced mass the stretch of a bond to one of its atoms is too low, by up to about half where that atom is much the lighter. Reactants and products are each at their lowest found, and apart, from runs that aren't among those timed here. Atoms count as bonded within 1.22 times the sum of their covalent radii plus 0.1 Å, and hollows of different stacking aren't told apart.", "search": "The learned potential PET-MAD began 18 scans and 40 guesses with the bonds half made, and refined the lowest, which it also tried at 24 other places. Another learned potential climbed from 32 copies of the lowest tops. DFT tried 4 of the lowest paths, and a lower one may exist. Moves between sites and conformers are taken to be faster than the step. One calculator jumped between all these structures, which is the likely cause of any warning on its trajectory's energy.", "known_errors": ["Against 15 barriers of small molecules on Ru, Rh, Ir and NiAl, derived from measurements (three are those of functionals that match molecular beams, one of them RPBE), the mean absolute error was 0.41 eV (46% of the mean size) in rev-vdW-DF2, 0.50 (55%) in r²SCAN+rVV10, 0.35 (39%) in optB88-vdW and 0.16 (18%) in RPBE. On average rev-vdW-DF2 put the 7 from the gas 0.56 eV (77%) too low, the 5 splittings on the surface 0.29 eV (31%) too low and the 3 recombinations 0.28 eV (22%) too high. In rev-vdW-DF2, 29 differences between them of over 0.2 eV (0.87 on average) were 58% off, and 86% had the right sign. So rev-vdW-DF2 missed our pass mark (0.2 eV and 25%, with differences under 50% off and 85% right in sign). RPBE met it. Trends between faces are barely tested. No measured case had a halogen, a precursor or a large ligand, or was on Mo or a silicide.", "A random 162 steps were searched again on PET-MAD alone, about three times as hard and from another seed. In rev-vdW-DF2 its top was over 0.1 eV lower (about 14% of a typical barrier) in 24, and that much higher in 11. Only 10 of the lower ones were converged saddles that lead to the products, and those were at most 0.5 eV lower.", "As a test of the program alone, VASP made r²SCAN+rVV10 single points on the same structures for 1099 steps of smaller fragments without spin. Its barriers differed from our DFT code's by a mean 0.004 eV (0.6% of their mean size), and by at most 0.03."], "outcome": "The top is a saddle that was converged on DFT's forces, with a negative curvature along its mode. DFT relaxations from its two sides gave the structures before and after it. Those could stop at 0.05 eV/Å, so either may be a shelf and no true minimum.", "top_above_the_reactants_eV": {"rev-vdW-DF2": 0.95, "r²SCAN+rVV10": 1.01, "optB88-vdW": 1.0, "RPBE": 1.02, "range": "0.07 eV, 7% of their mean size (0.06 eV without RPBE)"}, "reaction_energy_eV": {"rev-vdW-DF2": -0.21, "r²SCAN+rVV10": -0.21, "optB88-vdW": -0.19, "RPBE": -0.19, "range": "0.02 eV, 10% of their mean size (0.02 eV without RPBE)", "signs": "agree"}, "rates": {"about": "By transition-state theory, at kT/h over the highest in free energy of the top and the two sides, with no tunnelling, diffusion or count of equivalent paths. Where two fragments meet, a constant is per site, and is to be multiplied by both coverages. The adsorbate's atoms vibrate harmonically on a rigid slab, with imaginary modes and those under 50 cm⁻¹ raised to that, which understates the entropy of what is loosely bound.", "°C": [200, 300, 400], "forward": {"rev-vdW-DF2_zero_point_change_to_the_top_eV": -0.15, "rev-vdW-DF2_prefactor_over_the_top_at_300_°C_per_s": "1.3e+13", "log10_rate_constant_per_s": {"rev-vdW-DF2": [4.6, 6.1, 7.2], "r²SCAN+rVV10": [3.9, 5.6, 6.7], "optB88-vdW": [4.0, 5.6, 6.8], "RPBE": [3.8, 5.5, 6.7], "range": [0.8, 0.6, 0.5], "range_without_RPBE": [0.7, 0.5, 0.5]}}, "backward": {"rev-vdW-DF2_zero_point_change_to_the_top_eV": -0.13, "rev-vdW-DF2_prefactor_over_the_top_at_300_°C_per_s": "9.8e+12", "log10_rate_constant_per_s": {"rev-vdW-DF2": [2.1, 4.0, 5.3], "r²SCAN+rVV10": [1.4, 3.4, 4.8], "optB88-vdW": [1.7, 3.7, 5.1], "RPBE": [1.5, 3.5, 4.9], "range": [0.7, 0.6, 0.5], "range_without_RPBE": [0.7, 0.6, 0.5]}}}, "in_rev-vdW-DF2": {"apart": {"CHCHCHO*": "C to 3 Cu; O to 1 Cu", "O*": "O to 3 Cu", "CCHCHO*": "C to 3 Cu; O to 1 Cu", "OH*": "O to 3 Cu"}, "along_the_path": {"before": {"eV_against_the_top_on_the_structures_mesh": -0.88, "parting_C1–H2_Å": 1.1, "forming_H2–O8_Å": 2.26, "bonded": "C to 2 Cu; O to 1 Cu; O to 3 Cu"}, "top": {"eV_against_the_top_on_the_structures_mesh": 0.0, "parting_C1–H2_Å": 1.4, "forming_H2–O8_Å": 1.27, "bonded": "C to 3 Cu; O to 1 Cu; O to 3 Cu"}, "after": {"eV_against_the_top_on_the_structures_mesh": -1.08, "parting_C1–H2_Å": 4.22, "forming_H2–O8_Å": 0.97, "bonded": "C to 3 Cu; O to 1 Cu; O to 3 Cu"}}, "at_the_top": {"bonds_to_the_slab_Å": {"C1–Cu(s)": [1.94, 2.09, 2.15], "O7–Cu(s)": [2.01], "O8–Cu(s)": [1.92, 1.94, 2.2]}, "own_bonds_Å": {"C1–H2": 1.4, "C1–C3": 1.39, "C3–H4": 1.1, "C3–C5": 1.44, "C5–H6": 1.11, "C5–O7": 1.26}, "bader_charge_e": -1.44, "bader_charges_e": {"C1": -0.55, "H2": 0.4, "C3": -0.07, "H4": 0.04, "C5": 0.82, "H6": 0.04, "O7": -1.11, "O8": -1.01}, "work_function_eV": {"clean": 5.02, "with_it": 4.7}, "d_band_centre_of_the_bonded_atoms_when_clean_eV": -2.44, "largest_move_of_a_slab_atom_Å": 0.14, "wavenumbers_cm-1": "1576i 49 91 112 215 269 280 308 351 377 424 529 722 780 924 993 1031 1214 1292 1343 1361 1497 2925 3003", "structure_Å": "C1 0.00 0.00 1.41; H2 -0.76 1.16 1.61; C3 0.09 -0.93 2.45; H4 -0.72 -0.97 3.19; C5 1.25 -1.71 2.79; H6 1.24 -2.17 3.80; O7 2.28 -1.90 2.09; O8 -1.32 2.26 1.33; Cu(s) -0.19 -1.60 0.08; Cu(s) -1.52 0.53 -0.01; Cu(s) 1.20 0.63 0.03; Cu(s) 2.43 -1.59 0.11; Cu(s) -2.74 2.83 0.13; Cu(s) -0.07 2.93 0.04"}}, "run_times": ["a search for a fragment's poses with the learned potential PET-MAD (71 atoms): 466 s on 16 vCPUs (AMD EPYC).", "a search for a step's saddles with the learned potential PET-MAD (72 atoms): 423 s on 16 vCPUs (AMD EPYC).", "rev-vdW-DF2 search for a saddle and its ends in our DFT code, with the learned potential PET-MAD choosing the steps, 2 runs (72 atoms): 1,126 to 1,276 s each on 16 vCPUs (AMD EPYC, Intel Xeon).", "rev-vdW-DF2 relaxation of a slab in our DFT code (64 atoms): 33 s on 16 vCPUs (AMD EPYC).", "rev-vdW-DF2 single point on a slab in our DFT code, with a search for lower electronic states, 3 runs (64 to 72 atoms): 61 to 483 s each on 16 vCPUs (AMD EPYC, Intel Xeon).", "r²SCAN+rVV10 single point on a slab in our DFT code, with a search for lower electronic states, 2 runs (64 to 72 atoms): 156 to 249 s each on 16 vCPUs (AMD EPYC, Intel Xeon).", "optB88-vdW single point on a slab in our DFT code, with a search for lower electronic states, 2 runs (64 to 72 atoms): 51 to 216 s each on 16 vCPUs (AMD EPYC, Intel Xeon).", "RPBE single point on a slab in our DFT code, with a search for lower electronic states, 2 runs (64 to 72 atoms): 42 to 79 s each on 16 vCPUs (AMD EPYC).", "searches for saddles and their ends with a learned potential, and not DFT (72 atoms): 22 s on one shared H100.", "rev-vdW-DF2 force constants of an adsorbate by finite differences in our DFT code, 2 runs (72 atoms): 462 to 498 s each on 16 vCPUs (Intel Xeon)."]}